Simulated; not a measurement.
{"formula": "Cs2PuCl4F2", "space_group": "C2/m", "property": "relaxed structure and formation energy", "method": {"name": "r²SCAN+U (U = 1 eV on Pu)", "program": "dft", "known_error": "On 18 oxides and halides of Np and Pu in our tests, each left out of the fit of its elements' energies, it missed measured formation enthalpies by 0.04 eV per atom on average, but, partly against estimated enthalpies, it put some halides 0.05 to 0.27 too low."}, "notes": ["A learned potential took the relaxation's first steps, and DFT finished it. No distortion of lower symmetry was looked for, except any that an order of spins or orbitals brings, so the crystal may be unstable against one.", "The values with spin–orbit coupling rest on a further run, with no atom moved and the spins started along c. All the others leave it out.", "The hull is built from a list of measured and predicted phases of these elements, in the same method. Most of those were relaxed by a learned potential and then loosely by DFT, which in a few left the potential's cell as it was.", "The energies of the metals with a U, and of O₂, F₂ and Cl₂, each have a shift that is fitted to measured formation enthalpies.", "The density takes Pu's mass number as 244.", "The formation energy is relative to bcc Cs, Pu's fitted energy, Cl₂'s fitted energy and F₂'s fitted energy.", "Our list of phases has no other structure of this formula, so none was compared.", "The moments on plutonium are the spins alone, without the orbital moment, which opposes the spin and is usually as large or larger. The real moments on plutonium, and their order, may be quite different, or they may vanish.", "Plutonium has no stable isotope, so this crystal is radioactive.", "The formation energy isn't corrected for spin–orbit coupling.", "In our tests on NpO₂ and PuO₂, the gap in r²SCAN+U was 0.9 to 1.4 eV too narrow (against the measured gaps in McCleskey et al., J. Appl. Phys. 113, 013515, 2013).", "With spin–orbit coupling a gap in r²SCAN+U is usually too narrow, so it needn't be nearer the real one than the gap without.", "r²SCAN+U can choose the wrong magnetic order, or give one to a crystal that really has none."], "caution": "Some of these results are doubtful; see the notes after them.", "structure": {"cell": {"a": 12.047, "b": 7.739, "c": 5.885, "beta": 99.99}, "sites": [["Cs", "4i", 0.3332, 0, 0.6755], ["Pu", "2a", 0, 0, 0], ["Cl", "8j", 0.0976, 0.251, 0.8015], ["F", "4i", 0.1379, 0, 0.2711]], "relaxed_in": "r²SCAN+U (U = 1 eV on Pu)", "before_relaxation": {"source": "a calculated one, made by putting other elements into a structure from the Materials Project or the Crystallography Open Database and relaxing it with the learned potential PET-OMat", "space_group": "C2/m", "cell": {"a": 12.427, "b": 7.829, "c": 5.987, "beta": 99.76}, "sites": [["Cs", "4i", 0.3316, 0, 0.6753], ["Pu", "2a", 0, 0, 0], ["Cl", "8j", 0.0972, 0.2443, 0.8033], ["F", "4i", 0.1326, 0, 0.2664]]}}, "values": {"formation_energy_eV_per_atom": -2.688, "energy_above_hull_meV_per_atom": 28, "band_gap_eV": 2.03, "gap_is_direct": false, "least_direct_gap_eV": 2.07, "density_g_per_cm3": 4.24, "volume_Å3_per_atom": 30.02, "magnetic_order": "ferromagnetic", "kind_of_order_is_decided_in_this_method": false, "net_moment_μB_per_formula_unit": 4.0, "band_gap_with_spin_orbit_eV": 1.9, "dimensions_of_bonding": 3, "is_polar": false, "nearest_neighbours_Å": {"Pu–F": 2.09, "Pu–Cl": 2.64, "Cs–F": 3.04}, "neighbours": {"Cs": "3 F (1 at 3.04 and 2 at 3.89 Å) and 8 Cl (2 at 3.60, 4 at 3.62 and 2 at 3.69 Å) [1 more F at 4.55 Å]", "Pu": "2 F at 2.09 Å (180° apart) and 4 Cl at 2.64 Å [PuF₂Cl₄ octahedron, angles 85 to 95°]", "Cl": "1 Pu at 2.64 Å and 4 Cs (1 at 3.60, 2 at 3.62 and 1 at 3.69 Å)", "F": "1 Pu at 2.09 Å and 3 Cs (1 at 3.04 and 2 at 3.89 Å)"}, "lowest_mixture_of_other_formulas": [{"formula": "Cs2PuCl6", "space_group": "P-3m1", "share_of_atoms": 0.52, "formation_energy_eV_per_atom": -2.257, "structure_is_from": "the Materials Project"}, {"formula": "Cs2Pu6F25", "space_group": "P6/mmm", "share_of_atoms": 0.293, "formation_energy_eV_per_atom": -3.896, "structure_is_by_analogy": true}, {"formula": "CsCl", "space_group": "Pm-3m", "share_of_atoms": 0.169, "formation_energy_eV_per_atom": -2.236, "structure_is_from": "the Materials Project"}, {"formula": "CsCl3", "space_group": "Pnma", "share_of_atoms": 0.018, "formation_energy_eV_per_atom": -1.233, "structure_is_by_analogy": true}], "energy_above_that_mixture_meV_per_atom": 28}, "notes_on_the_results": {"notes": ["The lowest orders that were compared lie within 1 meV per magnetic atom of each other, so in this method the crystal would order only below about 10 K, if at all, unless other pairs of spins couple more strongly.", "The magnetic order is undecided, since the lowest states are too close to rank with confidence.", "Occupations of the f shells' natural orbitals, out of 1 for each spin, with U = 1 eV on Pu: Pu, majority 0.99 × 4, 0.16, 0.15, 0.13 and minority 0.12, 0.10, 0.09, 0.04 × 2, 0.03, 0.00. These 5f orbitals are found without spin–orbit coupling, which would mix them, so the real states are combinations of them.", "The electrons with a U may settle in several states, and this is the lowest that a search found in this cell.", "The band gap is indirect, from the zone-boundary point k = (1, 0, −0.5) to the zone-boundary point k = (0.5, 0.5, 0). Both edges of the gap belong to the majority spin. The least direct gap within one spin lies at the zone-boundary point k = (1, 0, −0.5). Here k is in the reciprocal axes of the conventional cell."]}, "run_times": {"relaxation_and_ground_state": ["r²SCAN+U single point, 11 runs (spin-polarised): from 16 s (9 atoms, 24 k-points, light settings) to 1.9 min (9 atoms, 36 k-points) on 4 vCPUs (Intel Xeon), summing to 9.2 min.", "r²SCAN+U single point, 5 runs (spin-polarised): from 16 s (18 atoms, 18 k-points, light settings) to 1.7 min (18 atoms, 72 k-points) on 16 vCPUs (Intel Xeon), summing to 4.2 min.", "r²SCAN+U search for the lowest filling of the orbitals, 2 runs (9 atoms, 8 k-points, spin-polarised, light settings): 29 s to 3.0 min each on 4 vCPUs (Intel Xeon).", "r²SCAN+U relaxation (9 atoms, 36 k-points, spin-polarised, 6 steps): 80 s on 16 vCPUs (Intel Xeon).", "r²SCAN+U single point with band energies, 2 runs (9 atoms, 144 k-points, spin-polarised): 41 s (bands at 86 k-points) and 61 s (bands at 28 k-points) on 16 vCPUs (Intel Xeon).", "r²SCAN+U single point with band energies (9 atoms, 24 k-points, bands at 17 k-points, spin-polarised): 95 s on 4 vCPUs (Intel Xeon).", "r²SCAN+U+SOC single point with band energies, 2 runs (9 atoms, 24 k-points): 50 s (bands at 17 k-points) and 4.2 min (with a search for the band edges over many further k-points) on 16 vCPUs (Intel Xeon).", "Together these used 4.2 vCPU-hours."]}}